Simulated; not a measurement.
{"material": "amorphous In₅₄Al₂₅W₁₂Zn₉ oxide", "family": "amorphous oxide semiconductors", "design": {"base": "In", "second": "W", "second_percent": 12, "third": "Zn", "third_percent": 9, "fourth": "Al", "fourth_percent": 25}, "nominal_atomic_percent": {"Al": 9.49, "In": 20.49, "O": 62.05, "W": 4.55, "Zn": 3.42}, "method": "One cell of this glass, which learned potentials quenched from the melt and DFT then relaxed. One cell's values scatter about the glass's. Springs kept the hot anions from pairing. So fast a quench leaves more disorder than a real glass has, and the composition may really crystallise or unmix. VASP then calculated the cells in r²SCAN+rVV10 at one k-point, without spin. A learned potential proposes how the ions follow a strain or a field, and directions in which it slides are pinned. That can leave one cell's modulus a fifth too high. The moduli are Voigt's averages, an upper bound. Neighbours are counted within 1.32 times the cation's usual distance to its three nearest anions, and their means are over the cations. The mean bond length averages each kind of bond's median. The formation energy is from the elements' crystals and molecules, with no correction. The electrons' responses are plain r²SCAN's. The spectrum is of independent electrons on a finer mesh, with the empty bands raised by HSE06's shift. Tauc's line is fitted where α is 30,000 to 200,000 per cm, and no gap is given where it ends well below the cells' lowest transitions. The index is at 633 nm, from ε∞ in a finite field, with that spectrum's dispersion.", "check_against_measurements": {"summary": "Against measurements on dense films and bulk glasses of oxides and oxynitrides, this method's mean error, and its root-mean-square error in a change, were: density 1% low and 5% (45 cases); Young's modulus 18% low and 21% (29 cases); index 1% high and 3% (34 cases); dielectric constant κ 3% low and 37% (76 cases); Tauc gap 13% low and 23% (31 cases, and 1 with no value). Over amorphous materials of all sorts, they were 1% high and 2% for 50 bond lengths, and 1% high and 13% for 53 coordination numbers. No formation energy or thermal conductivity was compared.", "properties": {"density": {"bar": "met", "least_change_taken_as_resolved": "12%"}, "Young's modulus": {"bar": "missed, with an error in a change of 21% (23% among films), against a bar of 11% and 64% for predicting no change", "least_change_taken_as_resolved": "26%"}, "refractive index": {"bar": "missed, with an error in a change of 4.1% among films, against a bar of 3.5% and 19% for predicting no change", "least_change_taken_as_resolved": "7%"}, "dielectric constant κ": {"bar": "missed, with an error in a change of 37% (45% among films), against a bar of 15% and 90% for predicting no change", "least_change_taken_as_resolved": "57%"}, "mean bond length": {"bar": "missed, with an error in a change of 2.7% among films, against a bar of 2% and 22% for predicting no change", "least_change_taken_as_resolved": "4%"}, "mean coordination number": {"bar": "missed, with an error in a change of 13% (15% among films), against a bar of 10% and 69% for predicting no change", "least_change_taken_as_resolved": "17%"}}}, "atoms_in_the_cell": {"Al": 9, "In": 21, "O": 63, "W": 5, "Zn": 3}, "density_g_per_cm3": 6.361, "youngs_modulus_gpa": 100.742, "mean_coordination": 5.342, "mean_bond_length_angstrom": 2.037, "formation_energy_ev_per_atom": -2.19, "static_dielectric_constant": 16.128, "refractive_index": 2.039, "tauc_gap_ev": 3.417, "bulk_modulus_gpa": 100.214, "shear_modulus_gpa": 37.803, "electronic_dielectric_constant": 3.973, "hse06_gap_between_levels_at_gamma_ev": 3.249, "failures": [], "structure_from_the_learned_potential": {"cubic_cell_side_angstrom": 10.797, "positions_angstrom": {"Al": [[5.195, 7.704, 2.691], [0.307, 4.873, 6.421], [10.681, 8.207, 4.39], [8.824, 7.134, 6.951], [7.621, 9.73, 2.116], [7.827, 6.33, 2.424], [10.299, 0.228, 2.923], [1.777, 1.138, 0.989], [10.552, 5.465, 3.762]], "In": [[8.226, 9.6, 5.303], [2.96, 6.062, 4.469], [10.037, 2.054, 5.622], [2.04, 10.727, 5.915], [3.106, 4.074, 0.36], [5.424, 10.748, 4.098], [6.728, 6.155, 8.583], [6.674, 3.942, 0.269], [1.474, 2.963, 3.552], [9.146, 0.767, 10.762], [8.695, 7.939, 10.58], [9.833, 3.863, 0.87], [3.258, 5.059, 8.037], [4.669, 8.219, 6.317], [4.785, 3.325, 3.181], [2.072, 9.914, 9.041], [7.697, 4.814, 5.291], [8.893, 3.436, 8.149], [2.53, 9.514, 3.039], [7.683, 2.018, 2.959], [0.86, 2.241, 9.034]], "O": [[0.052, 7.12, 2.951], [6.1, 9.523, 5.652], [5.541, 1.457, 2.454], [3.97, 7.896, 3.969], [1.912, 5.745, 10.796], [7.531, 10.79, 3.653], [8.139, 8.026, 1.841], [4.446, 7.522, 1.067], [8.131, 2.522, 0.913], [9.69, 1.837, 3.428], [2.995, 8.137, 9.619], [0.82, 0.247, 7.657], [6.256, 6.452, 3.146], [9.26, 7.699, 5.304], [10.717, 8.56, 7.427], [0.346, 4.666, 2.24], [6.181, 0.902, 7.973], [3.519, 10.797, 1.441], [10.239, 4.097, 9.653], [9.324, 0.243, 6.513], [9.544, 1.412, 8.845], [8.811, 5.545, 3.682], [8.264, 8.931, 7.333], [4.617, 5.995, 9.385], [3.217, 3.955, 4.332], [2.541, 5.984, 2.451], [5.529, 8.226, 8.245], [2.86, 9.146, 7.131], [3.605, 6.415, 6.427], [7.148, 4.172, 9.088], [9.259, 10.424, 1.636], [5.027, 9.747, 10.264], [8.197, 2.982, 6.225], [4.855, 3.669, 7.401], [2.544, 2.603, 1.771], [3.439, 10.795, 4.356], [1.126, 0.172, 2.309], [8.889, 6.814, 8.784], [1.242, 5.826, 7.728], [10.512, 6.899, 0.21], [10.793, 9.836, 9.705], [5.075, 1.816, 10.571], [6.613, 7.375, 10.347], [5.794, 9.355, 2.452], [6.745, 3.675, 3.738], [3.446, 1.177, 7.181], [8.391, 9.877, 9.51], [1.056, 1.395, 4.847], [0.218, 3.214, 7.224], [6.992, 0.032, 0.801], [8.136, 5.279, 1.018], [7.081, 6.41, 6.552], [9.455, 5.406, 6.736], [2.596, 3.521, 9.246], [1.846, 8.386, 1.369], [2.193, 0.868, 10.084], [0.165, 1.982, 0.494], [0.893, 6.203, 5.156], [4.932, 4.253, 1.277], [5.441, 1.799, 5.304], [9.976, 9.773, 4.062], [0.058, 3.991, 4.785], [1.48, 8.813, 4.829]], "W": [[5.168, 0.367, 0.722], [1.217, 6.735, 1.405], [9.851, 10.039, 8.071], [4.7, 7.805, 10.111], [5.033, 1.917, 7.035]], "Zn": [[6.705, 9.809, 8.336], [1.604, 7.619, 6.744], [10.746, 5.937, 9.247]]}}, "structure_relaxed_by_dft": {"cubic_cell_side_angstrom": 10.764, "positions_angstrom": {"Al": [[5.171, 7.684, 2.674], [0.306, 4.862, 6.393], [10.662, 8.168, 4.418], [8.797, 7.113, 6.944], [7.601, 9.683, 2.116], [7.759, 6.273, 2.401], [10.28, 0.214, 2.924], [1.835, 1.14, 0.993], [10.494, 5.447, 3.747]], "In": [[8.2, 9.564, 5.292], [2.925, 6.056, 4.411], [10.006, 2.039, 5.615], [2.051, 10.687, 5.888], [3.074, 4.146, 0.396], [5.411, 10.715, 4.09], [6.714, 6.11, 8.586], [6.614, 3.829, 0.249], [1.456, 2.934, 3.542], [9.167, 0.758, 10.748], [8.653, 7.931, 10.548], [9.787, 3.853, 0.861], [3.247, 5.031, 7.993], [4.678, 8.159, 6.286], [4.74, 3.307, 3.172], [2.1, 9.906, 9.005], [7.635, 4.808, 5.279], [8.87, 3.422, 8.119], [2.529, 9.482, 3.015], [7.665, 2.024, 2.97], [0.883, 2.265, 9.02]], "O": [[0.049, 7.113, 2.954], [6.084, 9.477, 5.63], [5.534, 1.453, 2.435], [3.944, 7.883, 3.943], [1.819, 5.734, 10.71], [7.523, 10.751, 3.641], [8.093, 7.974, 1.853], [4.423, 7.518, 1.064], [8.123, 2.479, 0.918], [9.675, 1.832, 3.402], [2.966, 8.111, 9.593], [0.811, 0.235, 7.615], [6.201, 6.413, 3.152], [9.214, 7.662, 5.287], [10.678, 8.507, 7.399], [0.334, 4.694, 2.211], [6.177, 0.901, 7.952], [3.508, 0.029, 1.422], [10.208, 4.085, 9.618], [9.266, 0.246, 6.508], [9.548, 1.406, 8.82], [8.757, 5.51, 3.656], [8.234, 8.898, 7.327], [4.591, 5.954, 9.375], [3.181, 3.952, 4.334], [2.563, 5.934, 2.364], [5.491, 8.191, 8.225], [2.893, 9.131, 7.113], [3.588, 6.381, 6.378], [7.12, 4.124, 9.054], [9.254, 10.345, 1.638], [5.004, 9.742, 10.209], [8.159, 2.967, 6.199], [4.863, 3.686, 7.364], [2.566, 2.621, 1.785], [3.422, 0.027, 4.314], [1.138, 0.192, 2.31], [8.847, 6.779, 8.768], [1.244, 5.813, 7.684], [10.445, 6.904, 0.218], [0.026, 9.8, 9.675], [5.137, 1.861, 10.53], [6.589, 7.38, 10.33], [5.77, 9.333, 2.447], [6.701, 3.669, 3.734], [3.429, 1.194, 7.175], [8.375, 9.865, 9.484], [1.052, 1.384, 4.846], [0.245, 3.21, 7.195], [6.984, 0.008, 0.797], [8.061, 5.219, 1.003], [7.03, 6.399, 6.546], [9.416, 5.386, 6.712], [2.615, 3.522, 9.244], [1.809, 8.367, 1.368], [2.226, 0.887, 10.043], [0.205, 1.991, 0.506], [0.863, 6.192, 5.117], [4.914, 4.259, 1.285], [5.42, 1.792, 5.28], [9.982, 9.752, 4.094], [0.046, 3.974, 4.761], [1.504, 8.766, 4.833]], "W": [[5.172, 0.385, 0.704], [1.166, 6.714, 1.402], [9.824, 10.007, 8.052], [4.678, 7.768, 10.062], [5.028, 1.923, 7.019]], "Zn": [[6.666, 9.78, 8.327], [1.631, 7.604, 6.739], [10.742, 5.921, 9.23]]}}, "run_times": ["melt and quench on the learned potential PET-MAD-S 1.6, 6 runs (99 to 101 atoms): 1,823 to 4,104 s each on 16 vCPUs (AMD EPYC, Intel Xeon).", "r²SCAN+rVV10 relaxation in VASP, 6 runs (99 to 101 atoms): 1,959 to 9,272 s each on 16 vCPUs (AMD EPYC, Intel Xeon).", "r²SCAN response to a field in VASP, 4 runs (99 to 101 atoms): 1,289 to 2,983 s each on 16 vCPUs (AMD EPYC, Intel Xeon).", "r²SCAN+rVV10 force constants in VASP, 4 runs (99 to 101 atoms): 935 to 2,340 s each on 16 vCPUs (AMD EPYC).", "r²SCAN+rVV10 elastic constants in VASP, 6 runs (99 to 101 atoms): 1,881 to 3,486 s each on 16 vCPUs (AMD EPYC, Intel Xeon).", "HSE06 levels in VASP, 4 runs (99 to 101 atoms): 175 to 312 s each on 16 vCPUs (AMD EPYC, Intel Xeon).", "r²SCAN optical spectrum in VASP, 4 runs (99 to 101 atoms): 984 to 1,539 s each on 16 vCPUs (AMD EPYC, Intel Xeon)."]}